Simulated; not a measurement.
{"formula": "Ca2Mg(PO4)2·2H2O", "space_group": "P-1", "property": "point defect", "of": {"defect": "interstitial Mg"}, "method": {"name": "HSE06 supercell at one k-point, with the atoms held where r²SCAN left them after a search in PBEsol, and corrected for its size", "program": "VASP 6.6.1, with our DFT code for the band gap and the permittivities, and pydefect 0.10.1 for the correction"}, "notes": ["Charges from +2 to 0 were calculated, in a supercell of 95 atoms whose images lie 10.1 Å apart. There, at one mean-value k-point, away from Γ, VASP relaxed seven defect structures with PBEsol, and then, with r²SCAN, the best at each charge that the defect held. A relaxation stops, often at its first step in the second functional, once it is predicted to gain under 4 meV more in the first or 8 meV in the second, and that gain is counted. One that runs out of steps may have up to 50 meV left. The size correction (after Kumagai and Oba) uses a static permittivity of 7.0 to 9.0 by axis.", "Only its likeliest places were calculated, so a lower one may have been missed. Only the nearest neighbours are listed, so longer bonds may be left out.", "The remaining notes are on the crystal's structure and ground state.", "The gap in r²SCAN is typically 20 to 30% too narrow, by our tests."], "caution": "Some of these results are doubtful; see the notes after them.", "structure": {"cell": {"a": 5.438, "b": 5.718, "c": 6.779, "alpha": 107.44, "beta": 97.22, "gamma": 108.65}, "sites": [["Ca", "2i", 0.3479, 0.6987, 0.2391], ["Mg", "1a", 0, 0, 0], ["H", "2i", 0.0803, 0.1698, 0.6831], ["H", "2i", 0.1457, 0.1231, 0.3974], ["P", "2i", 0.3359, 0.6658, 0.7559], ["O", "2i", 0.0686, 0.9497, 0.2779], ["O", "2i", 0.1063, 0.666, 0.8719], ["O", "2i", 0.2799, 0.3769, 0.6144], ["O", "2i", 0.3655, 0.8425, 0.6244], ["O", "2i", 0.4038, 0.2543, 0.0713]], "relaxed_in": "r²SCAN", "starting_structure": "a measured one from the Crystallography Open Database"}, "values": {"host_band_gap_eV": 7.47, "stable_charges": [2, 0], "further_charges_may_be_stable": true, "transition_levels": [{"charges": "+2/0", "above_valence_band_eV": 4.16, "below_conduction_band_eV": 3.31}]}, "ground_state": {"method": "r²SCAN", "program": "our DFT code", "energy_above_hull_meV_per_atom": 0, "magnetic_order": "none"}, "notes_on_the_results": {"notes": ["VASP then ran HSE06 on three of the defect's structures and on the perfect cell, with the atoms held. Those are the states that were stable in r²SCAN or might become so, and the hybrid hasn't tested any other charge. The valence-band top is the perfect cell's highest level, moved by r²SCAN's step from its k-point to the true top, and the gap of 7.5 eV is HSE06's by our DFT code.", "As the Fermi level rises through the gap, the defect's charge goes from +2 to 0. (+2/0) lies 4.16 eV above the valence-band top and 3.31 eV below the conduction-band bottom. It takes more than one electron at once (negative U), and there the charge +1 lies 1.14 eV higher. No negative state was found to be stable in the gap.", "Counting from the valence-band top, the study from r²SCAN's energies, in the same gap, has (+2/0) at 4.07 eV.", "At a charge of +2, it has 5 O at 1.91 to 2.29 Å and 1 H at 2.21 Å, and one H atom has moved 1.0 Å away from it. At a charge of 0, it has 1 H at 1.72 Å and 4 O at 1.89 to 2.08 Å, and one H atom has moved 2.3 Å off its site.", "No run was made at a negative charge, since the search stops where PBEsol shows no level of the defect's own for more electrons, so such a state isn't ruled out.", "HSE06 often makes so wide a gap too narrow, by a few tenths of an eV or, in the widest, by over 2 eV, so levels may lie further from one edge or both than is given, and one just inside the true gap may be missed."], "on_the_method": {"known_error": "This sort of defect wasn't checked systematically, but donors' levels deeper than 0.1 eV were 0.3 eV from measured ones on average, and anion vacancies' 0.5 eV."}}, "run_times": {"this_property": ["Our DFT code, r²SCAN single point (19 atoms, 60 k-points): 15 s on 4 vCPUs (Intel Xeon).", "Our DFT code, HSE06 single point with band energies (19 atoms, 36 k-points, bands at 1 k-point): 45 s on 16 vCPUs (Intel Xeon).", "Our DFT code, r²SCAN single point with band energies (19 atoms, 120 k-points, bands at 4 k-points): 6 s on 16 vCPUs (Intel Xeon).", "Our DFT code, r²SCAN DFPT Γ-point phonons, permittivity and Born charges with their ground state (19 atoms, 60 k-points, further k-points of its own for the field's response): 32 s on 16 vCPUs (AMD EPYC).", "pydefect, finite-size charge corrections, 9 runs: 3 to 4 s each on 4 vCPUs, summing to 31 s.", "Its runs, timed or not, include those on the perfect crystal, and the semilocal search for the defect's structures."]}}